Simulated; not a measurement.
{"formula": "Cu2Sn", "space_group": "Fd-3m", "property": "orbital make-up of the electronic states", "method": {"name": "r²SCAN, with Löwdin's projections of the states", "program": "our DFT code", "known_error": "In our tests on 61 crystals, our DFT code and VASP agreed within 0.05 eV on a centre and 1 point on a share nine times in ten, but another choice of orbitals often changes a share by 10 to 60% of itself, and typically moves a centre by 0.1 eV, or by 0.3 for an early metal's d and 0.7 for a metal's p."}, "notes": ["Our DFT code projects the states on free atoms' orbitals, made orthogonal by Löwdin's method, and our own script averages over energy, so counts and shares are approximate.", "A shell's centre is the mean energy of the middle 80% of its filled states, over all its element's atoms, and its marks are the means around their 10% and 90% points. Its count includes its share of the bonds, so a formally empty shell has one too.", "Energies are from the Fermi level, and states are counted down to −12 eV, or −17 for Sn 5s and Sn 5p. A shell may have gaps between its marks, so its centre is a mean and needn't be a level. Weight in a distant band can pull a mark far out, and the centre too.", "Densities of states are of both spins, and are converged to about 5%, except beside narrow peaks and in dips. Those at the Fermi level are averaged over about 0.1 eV, so beside a steep edge they take in its tail.", "The rest of the states lies in shells that aren't named, such as most elements' outer s, or in no orbital, as between the atoms. Most metals' empty p shells aren't projected on, so their neighbours' counts and shares take in part of that weight.", "These states are calculated without spin–orbit coupling, which would split Sn 5p.", "The remaining notes are on the crystal's structure and ground state.", "r²SCAN puts grey tin, the reference for Sn, about 0.1 eV per atom too far below white tin, the metal (against the real difference in Mehl et al., arXiv:2010.07168). So a metal's formation energy can be about 0.1 eV too high for each Sn atom, as our fit to measured intermetallics also finds, with a wide scatter. That changes its energy above the hull only where elemental Sn is a competing phase."], "caution": "The crystal's structure or ground state is in some doubt; see the notes after the results.", "structure": {"origin_choice": 2, "cell": {"a": 7.168}, "sites": [["Cu", "16c", 0, 0, 0], ["Sn", "8b", 0.375, 0.375, 0.375]], "relaxed_in": "r²SCAN", "starting_structure": "a calculated one from the Open Quantum Materials Database"}, "values": {"filled_shells": {"Cu 3d": {"electrons_per_atom": 9.8, "centre_eV": -3.26, "lower_mark_eV": -4.5, "upper_mark_eV": -2.2}, "Sn 5s": {"electrons_per_atom": 1.6, "centre_eV": -7.09, "lower_mark_eV": -10.8, "upper_mark_eV": -1.4}, "Sn 5p": {"electrons_per_atom": 2.8, "centre_eV": -4.36, "lower_mark_eV": -8.5, "upper_mark_eV": -0.9}}, "states_at_the_fermi_level_per_eV_per_atom": 0.32, "mean_states_per_eV_per_atom_in_ranges_from_the_fermi_level": {"−1.5 to 0 eV": 0.34, "−0.3 to 0 eV": 0.29, "0 to 0.3 eV": 0.3, "0 to 1.5 eV": 0.3}, "shares_at_the_fermi_level_percent": {"Sn 5p": 41, "Cu 3d": 18, "Sn 5s": 13, "the rest": 28}, "states_at_the_fermi_level_per_eV_per_atom_of_its_element": {"Cu 3d": 0.089, "Sn 5s": 0.12, "Sn 5p": 0.4}}, "ground_state": {"method": "r²SCAN", "program": "our DFT code", "energy_above_hull_meV_per_atom": 109, "magnetic_order": "none"}, "notes_on_the_results": {"notes": ["Within 1.5 eV of the Fermi level the density of states, per eV and atom and averaged over about 0.1 eV, is highest (0.82) at the lower end of that range. Within 1.5 eV of the Fermi level it is lowest (0.22) at −0.45 eV.", "The remaining notes are on the crystal's structure and ground state.", "Another structure of this formula, one from Alexandria in space group P4/nmm, lies 69 meV per atom below the crystal."]}, "run_times": {"this_property": ["Our DFT code, r²SCAN single point with density of states (6 atoms, 9×9×9 k-mesh, 16×16×16 k-mesh for the density of states): 25 s on 4 vCPUs (Intel Xeon)."]}}